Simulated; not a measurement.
{"formula": "K5PaF9", "space_group": "Cmc2_1", "property": "electric field gradients and quadrupole couplings", "method": {"name": "r²SCAN", "program": "dft", "known_error": "In our tests on 74 crystals, none a known magnet or with a U, 83 quadrupole couplings lay typically 10% from the measured ones, but small ones can be far off, and in four salts with nearly degenerate d orbitals Fe's Mössbauer splittings were mostly 1.6 to 3 times too large."}, "notes": ["The gradients are for atoms at rest. Vzz is the tensor's principal value of largest size. A coupling is the size of eQVzz/h, for the isotope's tabulated quadrupole moment Q (Stone, IAEA, INDC(NDS)-0833, 2021). A site's number counts its element's sites in the structure's order.", "Spin–orbit coupling is left out, which can move the gradients at and beside Pa. In our tests it moved some heavy elements' by next to nothing, and Bi's in Bi₂Se₃ by over half.", "The gradients are those of the magnetic state, whose order, uneven filling of the orbitals or slight distortion can give a site a gradient or an asymmetry that the structure's symmetry forbids. Where it makes a site's atoms differ, the largest is given. An NQR line leaves out the hyperfine field of that order, which would split it.", "The remaining notes are on the crystal's structure and ground state.", "Few compounds of Pa have been made, so a missing competing phase is likelier than usual.", "A partly filled 5f shell has several states in r²SCAN, and a calculation can end in one that is up to 0.1 eV per atom above the lowest, with another gap and another ranking of the magnetic orders.", "r²SCAN puts the filled 5f levels of protactinium too high and the empty ones too low, so the real gap may be much wider than r²SCAN's, as it was by 1.5 to 2 eV in our tests of three dioxides.", "With spin–orbit coupling a gap in r²SCAN is usually too narrow, so it needn't be nearer the real one than the gap without.", "r²SCAN can choose the wrong magnetic order, or give one to a crystal that really has none."], "caution": "The crystal's structure or ground state is in some doubt; see the notes after the results.", "structure": {"cell": {"a": 7.843, "b": 12.7, "c": 10.479}, "sites": [["K", "4a", 0, 0.0761, 0], ["K", "8b", 0.241, 0.141, 0.344], ["K", "8b", 0.2514, 0.1019, 0.6915], ["Pa", "4a", 0, 0.3381, 0.544], ["F", "4a", 0, 0.0204, 0.2528], ["F", "4a", 0, 0.1509, 0.5172], ["F", "4a", 0, 0.2485, 0.7466], ["F", "4a", 0, 0.3021, 0.3323], ["F", "4a", 0, 0.4549, 0.708], ["F", "8b", 0.1805, 0.4719, 0.4748], ["F", "8b", 0.2264, 0.2183, 0.0661]], "relaxed_in": "r²SCAN", "starting_structure": "a guess, made by putting other elements into another crystal's structure, and relaxing or resizing it with learned potentials"}, "values": {"sites": {"K1": {"Vzz_1e21_V_per_m2": 2.73, "asymmetry": 0.73, "Vzz_axis": "at 86° to its shortest bond (to F)", "isotope": "39K", "quadrupole_coupling_size_MHz": 3.98, "highest_NQR_line_MHz": 2.16}, "K2": {"Vzz_1e21_V_per_m2": -2.3, "asymmetry": 0.58, "Vzz_axis": "at 47° to its shortest bond (to F)", "isotope": "39K", "quadrupole_coupling_size_MHz": 3.35, "highest_NQR_line_MHz": 1.77}, "K3": {"Vzz_1e21_V_per_m2": 2.33, "asymmetry": 0.41, "Vzz_axis": "at 79° to its shortest bond (to F)", "isotope": "39K", "quadrupole_coupling_size_MHz": 3.39, "highest_NQR_line_MHz": 1.74}, "Pa": {"Vzz_1e21_V_per_m2": null}, "F1": {"Vzz_1e21_V_per_m2": -0.98, "asymmetry": 0.39}, "F2": {"Vzz_1e21_V_per_m2": 3.35, "asymmetry": 0.31}, "F3": {"Vzz_1e21_V_per_m2": 3.36, "asymmetry": 0.71}, "F4": {"Vzz_1e21_V_per_m2": -2.25, "asymmetry": 0.4}, "F5": {"Vzz_1e21_V_per_m2": -2.44, "asymmetry": 0.36}, "F6": {"Vzz_1e21_V_per_m2": 2.65, "asymmetry": 0.77}, "F7": {"Vzz_1e21_V_per_m2": -2.53, "asymmetry": 0.42}}}, "ground_state": {"method": "r²SCAN", "program": "dft", "energy_above_hull_meV_per_atom": 0, "magnetic_order": "ferromagnetic", "kind_of_order_is_decided_in_this_method": false}, "notes_on_the_results": {"notes": ["In 10²¹ V/m², Vzz comes out as −13.5 (asymmetry 0.60) at Pa. That isn't given as a value, since the f shell may be partly filled, and this calculation can't be relied on for which of its orbitals are filled.", "The remaining notes are on the crystal's structure and ground state.", "The ground state's moments on protactinium are the spins alone, without the orbital moments that spin–orbit coupling brings. The real moments on protactinium, and their order, may be quite different, or they may vanish.", "The magnetic order is undecided, since the lowest states are too close to rank with confidence."]}, "run_times": {"this_property": ["r²SCAN single point with electric field gradients (30 atoms, 96 k-points, spin-polarised): 1.7 min on 16 vCPUs (Intel Xeon)."]}}